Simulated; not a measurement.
{"formula": "Na3Pu2F8", "space_group": "Cmmm", "property": "Bader charges", "method": {"name": "r²SCAN+U (U = 1 eV on Pu), with Bader's analysis of the density", "program": "our DFT code", "known_error": "In our tests on over 100 crystals, our DFT code's and VASP's mean charges of an element differed by 0.01 e in the median, and by about 0.3 e at most, in perchlorates, where our DFT code's match a calculation with all the electrons."}, "notes": ["A Bader charge is not an oxidation state: in a salt it's usually smaller, and in an alloy it also counts how the atoms share the space.", "Our own script averages the atoms' charges, and gives any maximum of the density on a bond between two like atoms of a non-metal or metalloid to those atoms.", "Electrons between the atoms, as in an electride, count as an atom's unless the density has a maximum there.", "The values leave out spin–orbit coupling.", "The remaining notes are on the crystal's structure and ground state.", "The ground state's moments on plutonium are the spins alone, without the orbital moments that spin–orbit coupling brings. The real moments on plutonium, and their order, may be quite different, and in many such metals they vanish.", "r²SCAN+U can choose the wrong magnetic order, or give one to a crystal that really has none."], "caution": "The crystal's structure or ground state is in some doubt; see the notes after the results.", "structure": {"cell": {"a": 7.999, "b": 11.516, "c": 3.952}, "sites": [["Na", "2a", 0, 0, 0], ["Na", "4h", 0.2733, 0, 0.5], ["Pu", "4i", 0, 0.2631, 0], ["F", "4j", 0, 0.1249, 0.5], ["F", "4j", 0, 0.3787, 0.5], ["F", "8p", 0.2385, 0.1234, 0]], "relaxed_in": "r²SCAN+U (U = 1 eV on Pu)", "starting_structure": "a calculated one from the Alexandria database"}, "values": {"mean_charges_e": {"Na": 0.9, "Pu": 2.02, "F": -0.84}, "mean_basin_volumes_Å3": {"Na": 8.0, "Pu": 19.7, "F": 14.8}}, "ground_state": {"method": "r²SCAN+U", "program": "our DFT code", "energy_above_hull_meV_per_atom": 72, "magnetic_order": "ferromagnetic", "kind_of_order_is_decided_in_this_method": false}, "notes_on_the_results": {"notes": ["The remaining notes are on the crystal's structure and ground state.", "The lowest calculated mixture of competing phases rests on the fitted energy of Pu, with which that metal's compounds can be off by 1 eV for each of its atoms. Alloys and other metal-rich compounds of Pu are left out in r²SCAN+U, and one of them might lower the mixture.", "The magnetic order is undecided, since the lowest states are too close to rank with confidence.", "The crystal comes out as a metal with its U, which suits insulators: a U favours moments, and an order of charges or orbitals that would open a gap can be missed."]}, "run_times": {"this_property": ["Our DFT code, r²SCAN+U single point with Bader charges (13 atoms, 720 k-points, spin-polarised): 70 s on 16 vCPUs (Intel Xeon)."]}}